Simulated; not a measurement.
{"formula": "Ca3Cu6Ga5", "space_group": "Immm", "property": "plasma frequency and Fermi velocity", "method": {"name": "r²SCAN", "program": "The DFT code and BoltzTraP2 26.3.1", "known_error": "In our tests on 28 metals, its plasma frequencies missed the measured ones by 13% in the median and were mostly too high, most of all in the magnets Fe and FeSn, at 1.7 and 2.6 times the measured."}, "notes": ["BoltzTraP2 interpolated the bands from 7244 irreducible k-points. The sums over the Fermi surface are at 300 K, without spin–orbit coupling. The plasma frequency is Drude's, unscreened. All electrons are taken to have one mean free path λ, which isn't calculated. Correlations that make electrons heavier are left out."], "values": {"plasma_frequency_eV": 4.45, "rms_fermi_velocity_1e5_m_per_s": 5.77, "resistivity_times_mean_free_path_1e-16_ohm_m2": 15.2, "lowest_plasma_frequency_eV": 4.15, "highest_plasma_frequency_eV": 4.84, "resistivity_times_mean_free_path_along_best_axis_1e-16_ohm_m2": 12.7, "resistivity_times_mean_free_path_along_worst_axis_1e-16_ohm_m2": 17.8}, "structure": {"cell": {"a": 4.234, "b": 8.972, "c": 12.456}, "sites": [["Ca", "2a", 0, 0, 0], ["Ca", "4i", 0, 0, 0.3074], ["Cu", "4h", 0, 0.2039, 0.5], ["Cu", "8l", 0, 0.2796, 0.1189], ["Ga", "2d", 0.5, 0, 0.5], ["Ga", "8l", 0, 0.3442, 0.3274]], "relaxed_in": "r²SCAN", "starting_structure": "a calculated one from the Alexandria database"}, "ground_state": {"method": "r²SCAN", "program": "dft", "energy_above_hull_meV_per_atom": 16, "magnetic_order": "none"}, "notes_on_the_results": {"notes": ["The plasma frequency is 4.84 eV along a, 4.34 along c and 4.15 along b, with a root mean square of 4.45. On their own k-mesh, these sums have 0.38 states per eV and atom at the Fermi level.", "The resistivity times λ is 12.7 × 10⁻¹⁶ Ω m² along a, 16.2 along c and 17.8 along b, with a harmonic mean of 15.2."]}, "run_times": {"this_property": ["r²SCAN single point with band energies, 21 runs (14 atoms, 288 k-points): from 15 s (bands at 64 k-points) to 68 s (bands at 905 k-points) on 16 vCPUs, summing to 16 min.", "BoltzTraP2, band interpolation and Boltzmann transport, 5 runs (14 atoms, 8 bands): from 6 s (64 irreducible k-points) to 46 s (2,576 irreducible k-points) on 4 vCPUs (AMD EPYC), summing to 82 s.", "BoltzTraP2, band interpolation and Boltzmann transport (14 atoms, 8 bands, 7,244 irreducible k-points): 2.8 min on 32 vCPUs (Intel Xeon).", "Together these used 5.9 vCPU-hours."]}}